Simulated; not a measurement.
{"formula": "NaMn2H2Si3BO11", "space_group": "P-1", "property": "Bader charges", "method": {"name": "r²SCAN+U (U = 1.7 eV on Mn), with Bader's analysis of the density", "program": "our DFT code", "known_error": "In our tests on over 100 crystals, our DFT code's and VASP's mean charges of an element differed by 0.01 e in the median, and by about 0.3 e at most, in perchlorates, where our DFT code's match a calculation with all the electrons."}, "notes": ["Sites are numbered by element in the order of the structure's list, and are given only where an element's atoms differ by 0.05 e or more.", "A Bader charge is not an oxidation state: in a salt it's usually smaller, and in an alloy it also counts how the atoms share the space.", "Our own script averages the atoms' charges, and gives any maximum of the density on a bond between two like atoms of a non-metal or metalloid to those atoms.", "The remaining notes are on the crystal's structure and ground state.", "In our tests on oxides of divalent Mn or Ni, the gap in r²SCAN with a U was mostly too narrow, by up to 1.8 eV.", "r²SCAN+U can choose the wrong magnetic order, or give one to a crystal that really has none."], "caution": "The crystal's structure or ground state is in some doubt; see the notes after the results.", "values": {"mean_charges_e": {"Na": 0.9, "Mn": 1.58, "H": 0.6, "Si": 3.33, "B": 2.45, "O": -1.61}, "charges_of_unlike_sites_e": {"O1": -1.61, "O2": -1.7, "O3": -1.67, "O4": -1.61, "O5": -1.43, "O6": -1.7, "O7": -1.43, "O8": -1.6, "O9": -1.61, "O10": -1.7, "O11": -1.65}, "mean_basin_volumes_Å3": {"Na": 8.4, "Mn": 10.3, "H": 1.8, "Si": 2.8, "B": 1.2, "O": 15.4}}, "structure": {"cell": {"a": 6.846, "b": 7.55, "c": 8.886, "alpha": 100.02, "beta": 103.27, "gamma": 102.75}, "sites": [["Na", "2i", 0.1186, 0.3503, 0.1853], ["Mn", "2i", 0.1314, 0.8766, 0.6113], ["Mn", "2i", 0.3764, 0.1305, 0.4036], ["H", "2i", 0.2938, 0.8643, 0.925], ["H", "2i", 0.4756, 0.212, 0.19], ["Si", "2i", 0.01, 0.7368, 0.2247], ["Si", "2i", 0.2701, 0.4733, 0.6165], ["Si", "2i", 0.455, 0.7414, 0.2134], ["B", "2i", 0.2887, 0.1311, 0.9712], ["O", "2i", 0.0793, 0.9199, 0.369], ["O", "2i", 0.0958, 0.4477, 0.7184], ["O", "2i", 0.1399, 0.2365, 0.9321], ["O", "2i", 0.1847, 0.3155, 0.4505], ["O", "2i", 0.2018, 0.9329, 0.8756], ["O", "2i", 0.2013, 0.6769, 0.1686], ["O", "2i", 0.3326, 0.1358, 0.1432], ["O", "2i", 0.3266, 0.6868, 0.6021], ["O", "2i", 0.4433, 0.0782, 0.6384], ["O", "2i", 0.4783, 0.4371, 0.7302], ["O", "2i", 0.4896, 0.2178, 0.9462]], "relaxed_in": "r²SCAN+U (U = 1.7 eV on Mn)", "starting_structure": "a calculated one from the Materials Project"}, "ground_state": {"method": "r²SCAN+U", "program": "our DFT code", "energy_above_hull_meV_per_atom": 0, "magnetic_order": "ferromagnetic", "kind_of_order_is_decided_in_this_method": false}, "notes_on_the_results": {"notes": ["The remaining notes are on the crystal's structure and ground state.", "The magnetic order is undecided, since the lowest states are too close to rank with confidence.", "The gap depends on the order: in r²SCAN+U and on the same k-points, another state, with opposed spins and no net moment, has a gap that is 0.23 eV wider."]}, "run_times": {"this_property": ["Our DFT code, r²SCAN+U single point with Bader charges (40 atoms, 112 k-points, spin-polarised): 2.0 min on 16 vCPUs (AMD EPYC)."]}}